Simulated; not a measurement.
{"material": "amorphous SiO₂/largely crystalline HfO₂ with an oxide layer of 75% Ge and 25% Dy", "family": "dipole layers between amorphous silica and largely crystalline hafnia", "design": {"dopant": "Dy", "codopant": "Ge", "share": 75}, "added_cations_1e14_per_cm2": {"Dy": 1.81, "Ge": 5.44}, "method": "Learned potentials made this structure. NEP89 quenched the two films, and PET-MAD relaxed them, and then, with every mass set to 25 u, melted the middle of the stack at 5000 K, held it at 3200 K for 4.5 ps, cooled it to 1400 K in 9 ps and then to 100 K, and relaxed it. r²SCAN in our DFT code at 500 eV (PAW, Γ point, dipole correction) then relaxed it for up to 12 steps, towards 0.12 eV/Å. Atoms tagged 0 stayed where the potentials put them, and those tagged 2 moved as one body. The undoped stacks' and crystalline oxides' values were calculated beforehand in our DFT code, with the same PAW files. A threshold shift is the vacuum step of a blank, which is the same stack with a layer of HfO₂, less this stack's. The learned potential is poor for open 4f shells, so it melted Y in place of Dy, and only the DFT relaxation tells the two apart. There Dy is trivalent, with its 4f electrons held in the core, so their levels are left out of the gap.", "check_against_measurements": "This method missed its check: for six elements, differences between mean shifts were 0.32 V off, where 0.25 was allowed and predicting no change gives 0.44. That supports a large change's direction, and not its size. The other quantities are unchecked. Measured with Dy alone, in other stacks: about −0.25 V from a 1 nm cap, of which an unknown share reached the interface (Van Elshocht et al., Journal of Vacuum Science and Technology B 27, 209, 2009). No measured shift was compared for Ge.", "limits": "There is no silicon channel, gate metal or fixed charge, and the layer was put at the interface by hand. The potentials have no explicit long-range electrostatics. PET-MAD's energies favour large dipoles more than r²SCAN's do, so it probably exaggerates differences between layers. The slab's free faces can set its gap. The melt's height is fixed by an assumed volume for each oxide, which the added thickness mostly repeats.", "note": "This is one small glass. Its step scatters from glass to glass by 0.6 to 1.2 V, depending on the layer, so only the mean of many is a prediction. A state's shares are as our DFT code divides it among the atoms, and another division would give other shares.", "caution": "Some of these results are doubtful; see the notes after them.", "zero_of_the_shifts": "The blank only adds HfO₂ to HfO₂, which should shift nothing, yet its vacuum step lies 0.26 ± 0.05 V from that of the stack with no layer, for an unknown cause. So the zero of these shifts is unsure by about that much, and those from the blank were mostly more negative than the measured ones. This layer's mean shift is negative from the blank and positive from the stack with no layer, so the calculation doesn't show which way it moves a threshold.", "threshold_shift_of_all_cells_V": {"mean": -0.14, "standard_error": 0.072, "cells": 127, "mean_from_the_stack_with_no_layer": 0.128}, "r2SCAN": {"vacuum_step_hafnia_less_silica_eV": -2.353, "slab_gap_eV": 3.342, "highest_filled_state_shares": {"O": 0.97, "Si": 0.0, "Hf": 0.0, "Ge": 0.03, "Dy": 0.0}, "lowest_empty_state_shares": {"O": 0.42, "Si": 0.0, "Hf": 0.58, "Ge": 0.0, "Dy": 0.0}, "threshold_shift_V": 0.804, "largest_force_left_eV_per_angstrom": 0.088, "dopants": {"Dy": {"effective_coordination_number": 5.75, "oxygen_bond_angstrom": 2.301, "share_of_its_oxygens_on_Si": 0.18, "share_of_its_oxygens_on_Hf": 0.64}, "Ge": {"effective_coordination_number": 4.19, "oxygen_bond_angstrom": 1.774, "share_of_its_oxygens_on_Si": 0.21, "share_of_its_oxygens_on_Hf": 0.47}}, "Si_O_Si_bridges": 45, "oxygens_on_one_Si": 6, "O_O_bonds": 0}, "structure_from_the_learned_potentials": {"cell_angstrom": [10.5, 10.5, 29.0], "elements": "O O Si O O O O O O O Si O O O Si Si O O Si Si O O Si Si O O Si O Si Si O Si Si Si Si Si O Si Si O Si O Si O O O O O Si O O O O O O Si O O O O O O O Si O O Si O O O O O Hf O O Hf O O O O O Hf Hf Hf O Hf O O O O Hf O O O Hf O O Hf Hf O O O O O O O Hf O O O Hf Hf Hf O O O O O O O O Hf O O O Hf Hf Hf O Hf O Hf O O Hf O O O O Hf Hf Hf O O O O O O Ge Ge O O O Dy Ge O Ge O O O Ge O O O Dy Ge O", "tags": "01011101001011010000100101111100011100000000010100001111011111011111100021121221221111222221221111221121121221112112212122112112122221121122122111111111111111111111111", "positions_angstrom": [[8.918, 8.432, 8.258], [3.333, 0.107, 12.153], [9.775, 1.052, 7.024], [8.018, 10.392, 9.992], [9.861, 8.554, 10.568], [5.669, 0.76, 11.036], [4.837, 8.443, 7.856], [10.48, 6.802, 12.351], [6.283, 1.078, 8.472], [0.777, 1.049, 6.437], [6.741, 8.168, 12.043], [5.702, 6.305, 5.428], [1.083, 0.139, 10.654], [4.855, 6.702, 9.864], [7.134, 6.383, 6.3], [2.434, 9.846, 11.03], [3.78, 4.45, 5.173], [2.109, 9.531, 5.312], [1.842, 8.138, 6.154], [5.511, 2.351, 7.826], [4.37, 9.052, 16.553], [2.535, 3.349, 7.126], [4.111, 5.93, 5.823], [7.912, 3.958, 10.252], [6.579, 3.515, 7.603], [1.834, 8.455, 11.571], [0.491, 1.374, 9.83], [2.344, 5.644, 12.072], [0.232, 8.334, 11.898], [8.511, 8.853, 9.778], [4.159, 5.885, 7.447], [8.142, 3.76, 7.326], [2.794, 3.078, 8.696], [9.886, 3.257, 12.199], [3.042, 4.316, 11.422], [1.012, 5.74, 12.973], [8.94, 2.442, 6.725], [2.239, 0.499, 6.01], [9.228, 8.556, 6.667], [8.087, 7.658, 5.898], [5.133, 6.892, 8.29], [8.111, 5.044, 6.3], [3.501, 2.99, 5.862], [4.367, 2.756, 8.895], [4.866, 2.257, 6.352], [10.4, 2.384, 10.939], [2.849, 6.98, 5.504], [6.765, 5.045, 10.215], [3.508, 9.333, 8.185], [3.264, 0.193, 7.291], [6.653, 6.576, 7.842], [2.259, 8.384, 7.722], [7.251, 8.08, 10.473], [2.818, 3.025, 12.337], [4.626, 4.644, 11.529], [4.944, 0.125, 12.314], [0.204, 7.961, 6.21], [2.551, 4.214, 9.848], [7.434, 2.434, 10.407], [6.161, 6.656, 12.258], [5.451, 9.103, 12.39], [0.42, 4.222, 12.953], [8.663, 4.085, 8.836], [6.864, 1.001, 9.989], [3.418, 9.665, 9.748], [8.795, 4.265, 11.56], [5.593, 5.79, 11.001], [1.778, 1.914, 9.057], [10.408, 9.42, 13.049], [9.102, 10.183, 6.415], [2.8, 1.732, 5.079], [9.939, 0.973, 8.644], [10.301, 7.936, 23.494], [6.438, 9.203, 18.716], [0.013, 4.077, 18.303], [6.8, 2.688, 23.496], [10.425, 0.55, 18.249], [1.553, 3.982, 23.868], [3.3, 1.213, 22.107], [8.967, 9.028, 17.644], [10.299, 9.188, 21.91], [3.3, 2.687, 23.494], [6.868, 0.889, 19.32], [3.25, 9.48, 19.751], [1.519, 2.471, 19.948], [10.308, 9.486, 19.595], [8.551, 1.542, 23.921], [3.3, 6.464, 22.109], [6.802, 6.463, 22.108], [8.549, 9.231, 23.868], [8.551, 5.351, 22.396], [8.38, 10.259, 20.283], [10.301, 6.466, 22.105], [1.549, 1.54, 23.919], [6.132, 4.886, 16.111], [8.787, 5.016, 20.225], [1.53, 10.336, 20.361], [0.086, 6.279, 19.16], [3.301, 7.937, 23.496], [5.05, 1.541, 23.92], [9.114, 7.712, 14.982], [1.567, 3.587, 15.806], [10.3, 1.214, 22.108], [1.626, 6.045, 17.609], [10.045, 10.135, 15.484], [5.051, 6.791, 23.92], [0.482, 5.2, 16.082], [6.8, 9.186, 21.912], [10.3, 3.938, 21.914], [4.941, 10.451, 20.334], [10.059, 3.192, 19.962], [5.449, 7.766, 17.636], [6.802, 7.936, 23.495], [8.163, 2.491, 19.807], [3.201, 0.44, 18.295], [5.046, 3.982, 23.869], [8.547, 3.983, 23.87], [4.675, 5.919, 17.198], [6.801, 1.214, 22.108], [5.529, 2.441, 19.682], [8.553, 6.79, 23.921], [5.05, 0.101, 22.395], [9.197, 7.685, 19.912], [3.187, 3.701, 18.322], [3.3, 3.937, 21.91], [3.568, 2.94, 20.062], [6.79, 4.273, 19.623], [1.549, 0.101, 22.393], [4.767, 4.862, 20.192], [5.05, 5.351, 22.396], [5.05, 9.231, 23.869], [8.549, 0.102, 22.395], [6.8, 3.936, 21.912], [3.925, 7.691, 19.09], [7.313, 8.134, 20.124], [1.548, 9.232, 23.866], [7.683, 0.886, 17.58], [9.134, 4.581, 15.362], [3.3, 9.186, 21.911], [10.3, 2.687, 23.496], [3.221, 5.712, 18.697], [1.55, 5.352, 22.396], [1.549, 6.791, 23.92], [9.594, 6.363, 17.36], [9.321, 2.305, 13.402], [2.634, 1.077, 15.792], [6.755, 4.034, 17.709], [1.129, 8.067, 19.213], [9.216, 0.326, 16.872], [8.646, 7.618, 16.62], [5.304, 1.197, 16.402], [6.959, 6.989, 16.453], [7.927, 8.734, 12.926], [1.415, 2.178, 17.481], [6.393, 1.144, 15.021], [7.636, 10.441, 14.986], [9.068, 9.325, 14.194], [1.651, 5.44, 20.235], [9.749, 2.045, 16.326], [6.583, 6.561, 19.238], [3.863, 0.211, 16.646], [5.199, 1.044, 13.68], [7.163, 2.754, 15.096], [1.263, 6.085, 14.532], [3.178, 2.81, 14.414], [8.95, 2.892, 15.024], [4.76, 4.045, 15.124]]}, "structure_after_r2SCAN": {"cell_angstrom": [10.5, 10.5, 29.0], "elements": "O O Si O O O O O O O Si O O O Si Si O O Si Si O O Si Si O O Si O Si Si O Si Si Si Si Si O Si Si O Si O Si O O O O O Si O O O O O O Si O O O O O O O Si O O Si O O O O O Hf O O Hf O O O O O Hf Hf Hf O Hf O O O O Hf O O O Hf O O Hf Hf O O O O O O O Hf O O O Hf Hf Hf O O O O O O O O Hf O O O Hf Hf Hf O Hf O Hf O O Hf O O O O Hf Hf Hf O O O O O O Ge Ge O O O Dy Ge O Ge O O O Ge O O O Dy Ge O", "tags": "01011101001011010000100101111100011100000000010100001111011111011111100021121221221111222221221111221121121221112112212122112112122221121122122111111111111111111111111", "positions_angstrom": [[8.918, 8.432, 8.258], [3.299, -0.033, 12.15], [9.775, 1.052, 7.024], [7.987, 10.292, 10.008], [9.828, 8.426, 10.572], [5.659, 0.665, 11.035], [4.837, 8.443, 7.856], [10.48, 6.61, 12.309], [6.283, 1.078, 8.472], [0.777, 1.049, 6.437], [6.719, 7.942, 11.932], [5.702, 6.305, 5.428], [1.045, 0.077, 10.649], [4.821, 6.621, 9.852], [7.134, 6.383, 6.3], [2.376, 9.752, 11.002], [3.78, 4.45, 5.173], [2.109, 9.531, 5.312], [1.842, 8.138, 6.154], [5.511, 2.351, 7.826], [4.243, 8.301, 16.389], [2.535, 3.349, 7.126], [4.111, 5.93, 5.823], [7.892, 3.871, 10.232], [6.579, 3.515, 7.603], [1.802, 8.341, 11.513], [0.513, 1.341, 9.811], [2.303, 5.448, 12.151], [0.217, 8.149, 11.872], [8.49, 8.763, 9.773], [4.159, 5.885, 7.447], [8.142, 3.76, 7.326], [2.794, 3.078, 8.696], [9.799, 3.108, 12.185], [2.981, 4.164, 11.416], [0.953, 5.542, 13.002], [8.94, 2.442, 6.725], [2.239, 0.499, 6.01], [9.228, 8.556, 6.667], [8.087, 7.658, 5.898], [5.133, 6.892, 8.29], [8.111, 5.044, 6.3], [3.501, 2.99, 5.862], [4.367, 2.756, 8.895], [4.866, 2.257, 6.352], [10.412, 2.362, 10.899], [2.849, 6.98, 5.504], [6.675, 4.873, 10.149], [3.508, 9.333, 8.185], [3.264, 0.193, 7.291], [6.653, 6.576, 7.842], [2.259, 8.384, 7.722], [7.224, 7.93, 10.369], [2.725, 2.816, 12.226], [4.56, 4.486, 11.503], [4.925, -0.099, 12.232], [0.204, 7.961, 6.21], [2.494, 4.197, 9.84], [7.479, 2.328, 10.409], [6.137, 6.452, 12.19], [5.427, 8.888, 12.244], [0.304, 4.038, 13.033], [8.663, 4.085, 8.836], [6.856, 0.924, 9.982], [3.4, 9.629, 9.753], [8.734, 4.166, 11.578], [5.517, 5.622, 10.94], [1.824, 1.866, 9.068], [10.379, 9.146, 13.093], [9.102, 10.183, 6.415], [2.8, 1.732, 5.079], [9.939, 0.973, 8.644], [10.114, 6.954, 23.336], [6.321, 8.298, 18.559], [-0.155, 3.258, 18.226], [6.613, 1.706, 23.339], [10.184, -0.017, 18.3], [1.366, 2.999, 23.711], [3.113, 0.231, 21.949], [8.9, 8.303, 17.592], [10.112, 8.205, 21.753], [3.113, 1.705, 23.337], [6.666, -0.029, 19.201], [3.015, 8.574, 19.575], [1.376, 1.601, 19.783], [10.11, 8.606, 19.423], [8.364, 0.56, 23.763], [3.113, 5.482, 21.951], [6.614, 5.481, 21.951], [8.362, 8.249, 23.711], [8.364, 4.368, 22.238], [8.201, 9.339, 20.154], [10.114, 5.483, 21.947], [1.362, 0.558, 23.761], [6.09, 4.095, 15.97], [8.59, 4.066, 20.094], [1.332, 9.453, 20.212], [-0.038, 5.366, 19.024], [3.114, 6.955, 23.338], [4.863, 0.559, 23.762], [8.86, 7.2, 14.842], [1.446, 2.924, 15.583], [10.113, 0.232, 21.95], [1.53, 5.16, 17.503], [9.991, 9.474, 15.561], [4.864, 5.809, 23.763], [0.427, 4.584, 15.874], [6.612, 8.204, 21.754], [10.112, 2.956, 21.756], [4.749, 9.494, 20.174], [9.882, 2.193, 19.77], [5.272, 6.962, 17.442], [6.615, 6.954, 23.338], [7.943, 1.567, 19.68], [3.015, -0.401, 18.158], [4.859, 2.999, 23.712], [8.36, 3.001, 23.713], [4.564, 5.097, 17.049], [6.614, 0.232, 21.951], [5.345, 1.508, 19.528], [8.366, 5.808, 23.763], [4.863, -0.882, 22.238], [9.036, 6.765, 19.742], [3.041, 2.81, 18.141], [3.113, 2.955, 21.753], [3.382, 2.002, 19.878], [6.623, 3.347, 19.487], [1.362, -0.881, 22.236], [4.58, 3.93, 20.044], [4.863, 4.369, 22.239], [4.862, 8.249, 23.711], [8.362, -0.88, 22.238], [6.613, 2.954, 21.755], [3.774, 6.831, 18.903], [7.147, 7.178, 19.962], [1.361, 8.249, 23.709], [7.488, 0.102, 17.452], [8.999, 4.0, 15.325], [3.113, 8.203, 21.754], [10.113, 1.705, 23.339], [3.151, 4.823, 18.552], [1.362, 4.369, 22.239], [1.362, 5.808, 23.763], [9.588, 5.706, 17.178], [9.234, 2.005, 13.257], [2.548, 0.392, 15.646], [6.583, 3.188, 17.579], [0.984, 7.22, 19.07], [9.088, -0.293, 16.857], [8.553, 6.935, 16.503], [5.195, 0.429, 16.391], [6.887, 6.216, 16.378], [7.932, 8.441, 12.8], [1.296, 1.479, 17.276], [6.301, 0.586, 15.045], [7.636, 10.016, 14.857], [9.008, 8.859, 14.17], [1.531, 4.573, 20.094], [9.608, 1.405, 16.216], [6.396, 5.626, 19.122], [3.719, -0.54, 16.516], [5.148, 0.664, 13.682], [7.064, 2.199, 15.071], [1.164, 5.83, 14.579], [3.088, 2.144, 14.211], [8.852, 2.322, 14.944], [4.665, 3.326, 14.997]]}, "notes_on_the_results": {"known_limit": "Where our DFT code holds a lanthanide's 4f shell in the core, it uses pslibrary's PAW files with an added f projector. That projector was set by agreement with VASP, so a repeat in VASP isn't wholly independent. "}, "run_times": ["melt and quench of 2 cells with the learned potential PET-MAD, 64 runs (167 atoms): 2,056 to 4,812 s each on 4 vCPUs (AMD EPYC, Intel Xeon).", "r²SCAN relaxation in our DFT code, 127 runs (167 atoms): 103 to 2,742 s each on 16 vCPUs (AMD EPYC, Intel Xeon).", "HSE06 single point in our DFT code, 4 runs (167 atoms): 572 to 2,752 s each on 16 vCPUs (AMD EPYC, Intel Xeon)."]}